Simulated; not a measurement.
{"material": "amorphous In₇₁Sn₂₉ oxide", "nominal_atomic_percent": {"In": 26.84, "O": 62.19, "Sn": 10.96}, "how_its_cells_were_made": "The learned potential PET-MAD-S 1.6 cooled 6 melts of about 100 atoms (starting temperature 3400 to 4100 K) at 75 to 260 K/ps, with its pressure corrected to DFT's, to 45% of their starting temperature, and then to 300 K in a few ps. VASP, in r²SCAN+rVV10 without spin, then relaxed each glass's atoms and volume at 0 K. Springs kept the hot anions from pairing. So fast a quench leaves more disorder than a real glass has, and the composition may really crystallise or unmix.", "cell": "Number 3 of 6. One cell's values scatter about the glass's.", "atoms_in_the_cell": {"In": 26, "O": 61, "Sn": 11}, "structure": {"method": "A learned potential's quench, last relaxed in r²SCAN+rVV10 by our DFT code.", "cubic_cell_side_angstrom": 10.845, "positions_angstrom": {"In": [[2.64, 5.7, 3.2], [3.8, 1.9, 3.11], [8.82, 9.36, 4.75], [5.35, 10.21, 0.21], [8.33, 10.12, 1.38], [2.19, 10.83, 0.14], [0.73, 7.6, 5.63], [8.01, 0.25, 8.01], [10.7, 8.86, 9.53], [9.25, 5.3, 0.17], [9.83, 3.17, 8.13], [10.35, 4.14, 3.01], [4.45, 5.2, 9.15], [1.01, 5.68, 8.26], [0.03, 0.5, 3.32], [7.24, 2.27, 2.15], [1.54, 3.13, 5.36], [6.7, 2.5, 9.83], [8.59, 2.51, 5.28], [10.79, 7.7, 2.07], [2.78, 9.41, 2.88], [0.24, 0.01, 7.06], [2.95, 7.41, 0.41], [7.64, 7.93, 9.92], [4.16, 6.14, 6.22], [3.19, 10.63, 5.79]], "O": [[1.03, 4.88, 4.25], [6.59, 6.29, 2.57], [0.78, 0.86, 1.38], [6.71, 1.94, 7.81], [0.35, 1.8, 9.18], [9.64, 10.41, 10.6], [7.75, 3.77, 0.7], [7.31, 5.98, 10.38], [7.0, 9.1, 3.58], [2.75, 3.52, 2.35], [10.68, 2.4, 4.28], [4.45, 9.62, 4.18], [7.11, 6.1, 5.27], [4.52, 5.75, 4.18], [1.5, 10.17, 9.07], [5.72, 1.14, 3.01], [3.73, 9.18, 10.24], [9.54, 7.42, 4.99], [2.16, 6.29, 6.55], [9.62, 9.69, 7.92], [7.48, 7.32, 7.81], [1.83, 9.13, 6.63], [7.17, 9.89, 6.25], [1.51, 8.85, 1.14], [9.61, 7.59, 10.74], [10.8, 3.46, 0.93], [4.3, 9.85, 7.48], [9.81, 5.91, 2.08], [2.42, 4.49, 9.49], [3.58, 3.02, 5.06], [5.02, 4.6, 7.27], [5.65, 3.78, 2.45], [6.66, 0.94, 0.39], [6.82, 8.86, 0.81], [2.59, 2.07, 10.54], [1.87, 1.26, 6.73], [4.97, 0.87, 5.72], [10.71, 10.19, 5.09], [9.05, 4.31, 6.52], [9.45, 1.47, 6.89], [4.59, 6.22, 0.11], [1.5, 7.7, 3.65], [8.09, 0.65, 4.34], [4.42, 7.25, 8.19], [8.71, 2.02, 9.58], [4.06, 2.22, 8.22], [5.27, 3.79, 10.42], [1.83, 5.78, 1.23], [6.67, 9.65, 9.02], [8.32, 3.72, 3.5], [3.75, 0.02, 1.52], [10.26, 4.81, 9.33], [2.26, 0.43, 3.88], [1.68, 7.44, 9.38], [10.41, 6.93, 7.39], [3.93, 7.67, 2.37], [6.5, 3.16, 5.26], [1.05, 3.69, 7.33], [9.77, 9.42, 2.72], [9.06, 1.24, 1.87], [5.23, 7.81, 5.67]], "Sn": [[10.15, 1.53, 0.13], [5.11, 2.65, 6.6], [5.52, 7.71, 3.64], [8.68, 6.3, 6.49], [5.95, 8.63, 7.34], [1.95, 3.8, 0.56], [2.17, 2.42, 8.54], [6.2, 10.76, 4.51], [6.53, 4.74, 4.01], [2.91, 8.74, 8.38], [6.11, 5.12, 0.92]]}}, "density": {"method": "The volume that VASP's r²SCAN+rVV10 gave after the learned potential's quench.", "known_error": "It was 4% from the measured density (root mean square) in 45 oxide glasses and dense films.", "g_per_cm3": 6.86}, "thermal_conductivity": {"method": "Calculated by the harmonic theory of Allen and Feldman, in r²SCAN+rVV10 without spin, by our plane-wave PAW DFT code. That relaxed the cell's atoms again at its volume, to 0.003 eV/Å, and found its force constants by perturbation theory, at 500 eV and Γ. They were interpolated to 4×4×4 wavevectors, with the long-ranged forces of the Born charges. A mode's diffusivity sums its couplings to the others by the heat flux, and we gave that sum's delta function a Gaussian's standard deviation of 1.1 meV, which is four spacings of the lower half of the modes. The modes have Bose–Einstein statistics, and the structure is frozen at every temperature. Anharmonicity, the long free paths of sound waves, any electrons' heat and a film's interfaces are left out.", "known_error": "It usually reads low, and it failed its check on films. For about 55 bulk oxide glasses at room temperature, it gave a median 0.8 of the measured value, and 0.65 to 1.1 for eight in ten. About a quarter of those were measured as diffusivities, which we multiplied by our own heat capacities. For 19 oxide and nitride films the median was 0.8 too, but that range was 0.5 to 1.6, and it predicted the changes between one laboratory's films no better than assuming none. In–Zn and In–Ga–Zn oxides read 0.45 to 0.75, and no oxide of Hf or Zr could be checked. Other temperatures are nearly unchecked, and the cold values can be much lower still, as Si₃N₄'s was at 100 K.", "at_300_k_w_per_m_k": 0.772, "along_x_y_and_z_at_300_k_w_per_m_k": [0.743, 0.748, 0.826], "by_temperature_w_per_m_k": {"100 K": 0.431, "150 K": 0.567, "200 K": 0.662, "250 K": 0.727, "300 K": 0.772, "400 K": 0.826, "500 K": 0.855, "600 K": 0.872}}, "dielectric_response": {"method": "Perturbation theory in r²SCAN+rVV10 by our DFT code, on a shifted 2×2×2 mesh, with the ions' part from the harmonic modes at Γ. One soft mode can dominate that part in a cell.", "known_error": "These weren't themselves checked against measurements. In 356 oxide cells both constants were a median 2% above those of a method in VASP, whose static constant erred by about 25% against measured oxides. That one was 1.6 to 1.8 times too high for five of nine films with much La or Zr, and only 0.4 to 0.6 of the four highest measured constants, those of Nb₂O₅, SrTa₂O₆, LaLuO₃ and a bismuth borate.", "electronic_dielectric_constant": 4.46, "static_dielectric_constant": 15.9, "mean_born_charges_e": {"In": 3.29, "O": -2.14, "Sn": 4.07}}, "notes_on_the_results": {"remarks": ["4 of the 6 melts showed Bragg peaks at first, and ended amorphous only when cooled again, faster."]}, "run_times": ["r²SCAN+rVV10 relaxation, perturbation theory with a field and Allen–Feldman sums in our DFT code (98 atoms): 601 s on 16 vCPUs (AMD EPYC)."]}